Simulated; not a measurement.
{"guest": "N", "face": "Cu(111)", "about": "N on the face and between the atoms under it. That bears on whether it gathers at the face of a growing film of Cu, or is buried in it.", "coverage": "1 N atom in the cell, or 2.0 on each nm²", "method": "Plane-wave PAW DFT in VASP 6.6.1, with its usual datasets at 450 eV. rev-vdW-DF2 made the structures, from the proposals of the learned potential PET-MAD. RPBE, BEEF-vdW and r²SCAN+rVV10 are single points on those, with all lengths scaled to each one's own lattice. The face is an ideal one, in a small cell with no other defect, and energies are electronic unless they say otherwise. The slab is Cu54, 10.4 Å thick with its lowest 18 atoms held, in a cell of 0.51 nm² by 23.9 Å. Its k-mesh is 3×3 for structures and 7×7 for energies, which are extrapolated from a Gaussian smearing of 0.2 eV, and have a dipole correction. The slab's runs have no spin, and each state was tested for a magnet from one start in rev-vdW-DF2. Against rev-vdW-DF2's, lengths are +2.0% in RPBE, +1.6% in BEEF-vdW, -1.0% in r²SCAN+rVV10. A depth is measured from the surface that a ball of radius 4 Å traces as it rolls over the film's nuclei. An atom is on the face where that is negative, shallow down to 2.15 Å, and deep from there to 4.3 Å.", "search": "PET-MAD relaxed 67 starts of the atom, on the face and under it, and found 6 minima that leave the other atoms on their sites. DFT relaxed the lowest few of each zone. A zone's state is the lowest that ended there. Any structure in which whole planes of the film had slid was set aside, even if lower, since these values are for the unfaulted film. PET-MAD then tried 12 bands between near minima, and 48 pushes of the atom. A top is the highest saddle that DFT converged on the lowest route that was found between two states, and was followed down on both sides. A route may begin at any site on the face whose depth is less than −0.8 Å, since moves along the face are taken to be easier. A lower state or route may exist, and a hop this near the face needn't have the bulk's barrier.", "known_errors": ["Our check against measurements, mostly quoted ones, had only lone atoms in pure metals, with no halogen and only two on a lattice site. It added the interstitials' zero-point energies. For the deepest H's energy against the enthalpy of solution in the bulk, in 14 cases (H), rev-vdW-DF2 was off by a mean 0.11 eV (24% of their mean size), and by 21% in the changes between them, which met our mark. The first figure is 42% in RPBE, 52% in BEEF-vdW and 23% in r²SCAN+rVV10. For the face's state against the deepest, beside the enthalpy of segregation, in 15 cases (C, S, Si and H), rev-vdW-DF2 was off by a mean 0.29 eV (23% of their mean size), and by 56% in the changes between them, which missed our mark. The first figure is 25% in RPBE, 25% in BEEF-vdW and 30% in r²SCAN+rVV10. Those on a lattice site were off by 0.70 eV (50%) and 0.75 eV (79%), against measurements that we had marked beforehand as weak.", "For the barriers against measured ones, most of which are of diffusion in the bulk and were set beside the inner hop's, in 15 cases (C, H, N and O), rev-vdW-DF2 was off by a mean 0.24 eV (18% of their mean size), and by 34% in the changes between them, which missed our mark. The first figure is 17% in RPBE, 19% in BEEF-vdW and 19% in r²SCAN+rVV10.", "In random samples, the differences between a case's states and tops moved by a mean 0.01 eV (1% of their mean size) and at most 0.10 eV, in 174 cases, with two more k-points each way in rev-vdW-DF2. Lone atoms' formation energies then moved by a mean 0.01 eV (1% of their mean size) and at most 0.14 eV, in 171 cases. The Bader charges' grid wasn't tested.", "Our DFT code, a second code with its own datasets, differed on the energies between states and tops by a mean 0.02 eV (1% of their mean size) and at most 0.14 eV, in 122 cases, and in r²SCAN+rVV10 by a mean 0.02 eV (1% of their mean size) and at most 0.15 eV, in 122 cases. It didn't repeat the formation energies.", "On lattice sites, a larger slab moved those differences in rev-vdW-DF2 by a mean 0.11 eV (13% of their mean size) and at most 0.53 eV, in 18 cases, and the formation energies by a mean 0.09 eV (5% of their mean size) and at most 0.59 eV, in 20 cases.", "Between the atoms, a larger slab moved those differences in rev-vdW-DF2 by a mean 0.08 eV (4% of their mean size) and at most 0.37 eV, in 9 cases, and the formation energies by a mean 0.05 eV (4% of their mean size) and at most 0.20 eV, in 9 cases.", "With three times the starts, on the same potential, 1 of 119 states and 1 of 15 tops were new or over 0.05 eV lower."], "states": {"on the face": {"formation_energy_eV": {"from": "NH3 less 3/2 H2, in the gas", "rev-vdW-DF2": 2.2, "RPBE": 2.51, "BEEF-vdW": 2.39, "r²SCAN+rVV10": 2.28, "range": "0.31 eV, 13% of their mean size", "signs": "agree"}, "in_rev-vdW-DF2": {"depth_Å": -1.3, "height_over_the_clean_face's_outermost_atoms_Å": 1.11, "nearest_neighbours_Å": {"Cu": [1.84, 1.84, 1.84]}, "bader_charge_e": -0.85, "largest_move_of_a_film_atom_Å": 0.14, "strain_energy_of_the_film_without_its_guests_on_the_structures_mesh_eV": 0.13, "wavenumbers_cm-1": "448 453 476", "it_and_its_neighbours_Å": "N 0.00 0.00 1.11; Cu 1.34 0.77 0.11; Cu 0.00 -1.55 0.11; Cu -1.34 0.77 0.11"}}, "shallow": {"formation_energy_eV": {"from": "NH3 less 3/2 H2, in the gas", "rev-vdW-DF2": 2.48, "RPBE": 2.9, "BEEF-vdW": 2.7, "r²SCAN+rVV10": 2.62, "range": "0.42 eV, 16% of their mean size", "signs": "agree"}, "energy_over_that_on_the_face_eV": {"rev-vdW-DF2": 0.28, "RPBE": 0.39, "BEEF-vdW": 0.31, "r²SCAN+rVV10": 0.34, "range": "0.11 eV, 33% of their mean size", "signs": "agree"}, "in_rev-vdW-DF2": {"depth_Å": 0.55, "height_over_the_clean_face's_outermost_atoms_Å": -0.76, "nearest_neighbours_Å": {"Cu": [1.88, 1.88, 1.88, 2.01, 2.01, 2.01]}, "bader_charge_e": -1.1, "largest_move_of_a_film_atom_Å": 0.23, "strain_energy_of_the_film_without_its_guests_on_the_structures_mesh_eV": 0.54, "wavenumbers_cm-1": "432 508 513", "it_and_its_neighbours_Å": "N 0.00 0.00 -0.76; Cu -1.43 0.82 0.14; Cu 1.43 0.82 0.14; Cu 0.00 -1.65 0.14; Cu 1.31 -0.76 -2.08; Cu -1.31 -0.76 -2.09; Cu 0.00 1.52 -2.09"}}, "deep": {"formation_energy_eV": {"from": "NH3 less 3/2 H2, in the gas", "rev-vdW-DF2": 2.75, "RPBE": 3.17, "BEEF-vdW": 2.93, "r²SCAN+rVV10": 2.92, "range": "0.42 eV, 14% of their mean size", "signs": "agree"}, "energy_over_that_on_the_face_eV": {"rev-vdW-DF2": 0.55, "RPBE": 0.66, "BEEF-vdW": 0.54, "r²SCAN+rVV10": 0.65, "range": "0.12 eV, 20% of their mean size", "signs": "agree"}, "in_rev-vdW-DF2": {"depth_Å": 3.09, "height_over_the_clean_face's_outermost_atoms_Å": -3.05, "nearest_neighbours_Å": {"Cu": [1.93, 1.93, 1.93, 1.93, 1.93, 1.93]}, "bader_charge_e": -1.11, "largest_move_of_a_film_atom_Å": 0.17, "strain_energy_of_the_film_without_its_guests_on_the_structures_mesh_eV": 0.46, "wavenumbers_cm-1": "490 499 520", "it_and_its_neighbours_Å": "N 0.00 0.00 -3.05; Cu 0.00 -1.56 -1.91; Cu 1.35 0.78 -1.91; Cu -1.35 0.78 -1.91; Cu 0.00 1.56 -4.19; Cu -1.35 -0.78 -4.19; Cu 1.35 -0.78 -4.19"}}}, "barriers": {"rates": "By transition-state theory for one atom, at kT/h over the highest in free energy of the top and the two states, with no tunnelling or count of equivalent paths. Only that atom vibrates, harmonically and as in rev-vdW-DF2, with modes under 50 cm⁻¹ raised to that. At a top it has the two modes across its own motion.", "°C": [200, 300, 400], "from the face to the shallow state": {"route": "PET-MAD's route has 2 saddles, of which DFT tried the highest 2. DFT tried the tops of 3 routes.", "inward": {"barrier_eV": {"rev-vdW-DF2": 0.62, "RPBE": 0.6, "BEEF-vdW": 0.56, "r²SCAN+rVV10": 0.76, "range": "0.20 eV, 31% of their mean size"}, "rev-vdW-DF2_zero_point_change_to_the_top_eV": -0.01, "rev-vdW-DF2_prefactor_at_300_°C_per_s": "6.0e+12", "log10_rate_constant_per_s": {"rev-vdW-DF2": [6.2, 7.4, 8.2], "RPBE": [6.4, 7.6, 8.4], "BEEF-vdW": [6.9, 7.9, 8.7], "r²SCAN+rVV10": [4.7, 6.1, 7.1], "range": [2.2, 1.8, 1.6]}}, "outward": {"barrier_eV": {"rev-vdW-DF2": 0.34, "RPBE": 0.21, "BEEF-vdW": 0.25, "r²SCAN+rVV10": 0.42, "range": "0.21 eV, 69% of their mean size"}, "rev-vdW-DF2_zero_point_change_to_the_top_eV": -0.01, "rev-vdW-DF2_prefactor_at_300_°C_per_s": "6.5e+12", "log10_rate_constant_per_s": {"rev-vdW-DF2": [9.3, 10.0, 10.4], "RPBE": [10.7, 11.1, 11.4], "BEEF-vdW": [10.3, 10.7, 11.1], "r²SCAN+rVV10": [8.5, 9.2, 9.8], "range": [2.2, 1.9, 1.6]}}, "top_in_rev-vdW-DF2": {"depth_Å": -0.27, "height_over_the_clean_face's_outermost_atoms_Å": 0.1, "nearest_neighbours_Å": {"Cu": [1.77, 1.78, 1.79, 2.04]}, "bader_charge_e": -0.98, "largest_move_of_a_film_atom_Å": 0.57, "strain_energy_of_the_film_without_its_guests_on_the_structures_mesh_eV": 1.04, "wavenumbers_cm-1": "604 672", "it_and_its_neighbours_Å": "N 0.00 0.00 0.10; Cu 1.51 -0.85 0.44; Cu -1.61 -0.77 0.11; Cu -0.11 1.79 0.12; Cu -0.07 0.05 -1.93"}, "minima_on_its_two_sides_in_rev-vdW-DF2": {"outer": {"is": "on the face", "depth_Å": -1.27, "eV_against_the_top_on_the_structures_mesh": -0.6}, "inner": {"is": "shallow", "depth_Å": 0.08, "eV_against_the_top_on_the_structures_mesh": -0.05}}}, "from the shallow state to the deep state": {"route": "PET-MAD's route has 2 saddles, of which DFT tried the highest 1.", "inward": {"barrier_eV": {"rev-vdW-DF2": 1.68, "RPBE": 1.55, "BEEF-vdW": 1.53, "r²SCAN+rVV10": 1.9, "range": "0.37 eV, 22% of their mean size"}, "rev-vdW-DF2_zero_point_change_to_the_top_eV": -0.01, "rev-vdW-DF2_prefactor_at_300_°C_per_s": "6.2e+12", "log10_rate_constant_per_s": {"rev-vdW-DF2": [-5.0, -1.9, 0.3], "RPBE": [-3.7, -0.8, 1.3], "BEEF-vdW": [-3.4, -0.6, 1.4], "r²SCAN+rVV10": [-7.4, -3.9, -1.4], "range": [4.0, 3.3, 2.8]}}, "outward": {"barrier_eV": {"rev-vdW-DF2": 1.41, "RPBE": 1.28, "BEEF-vdW": 1.29, "r²SCAN+rVV10": 1.6, "range": "0.32 eV, 23% of their mean size"}, "rev-vdW-DF2_zero_point_change_to_the_top_eV": -0.01, "rev-vdW-DF2_prefactor_at_300_°C_per_s": "6.6e+12", "log10_rate_constant_per_s": {"rev-vdW-DF2": [-2.1, 0.5, 2.4], "RPBE": [-0.8, 1.6, 3.3], "BEEF-vdW": [-0.9, 1.5, 3.2], "r²SCAN+rVV10": [-4.1, -1.1, 0.9], "range": [3.3, 2.7, 2.4]}}, "top_in_rev-vdW-DF2": {"depth_Å": 1.89, "height_over_the_clean_face's_outermost_atoms_Å": -1.94, "nearest_neighbours_Å": {"Cu": [1.78, 1.78, 1.78, 1.97]}, "bader_charge_e": -0.98, "largest_move_of_a_film_atom_Å": 0.3, "strain_energy_of_the_film_without_its_guests_on_the_structures_mesh_eV": 1.13, "wavenumbers_cm-1": "672 679", "it_and_its_neighbours_Å": "N 0.00 0.00 -1.94; Cu 1.54 0.89 -2.08; Cu 0.00 -1.77 -2.08; Cu -1.54 0.89 -2.08; Cu 0.00 0.00 0.03"}, "minima_on_its_two_sides_in_rev-vdW-DF2": {"outer": {"is": "shallow", "depth_Å": 0.55, "eV_against_the_top_on_the_structures_mesh": -1.68}, "inner": {"is": "deep", "depth_Å": 3.09, "eV_against_the_top_on_the_structures_mesh": -1.34}}}}, "run_times": ["rev-vdW-DF2 single points on a crystal at several volumes in VASP (1 atoms): 406 s on 16 vCPUs (AMD EPYC).", "RPBE single points on a crystal at several volumes in VASP (1 atoms): 24 s on 16 vCPUs (AMD EPYC).", "BEEF-vdW single points on a crystal at several volumes in VASP (1 atoms): 333 s on 16 vCPUs (AMD EPYC).", "r²SCAN+rVV10 single points on a crystal at several volumes in VASP (1 atoms): 81 s on 16 vCPUs (AMD EPYC).", "a search with the learned potential PET-MAD, 7 runs (54 to 55 atoms): 3 to 7,631 s each on 16 vCPUs (AMD EPYC, Intel Xeon).", "rev-vdW-DF2 relaxation of a slab in VASP, with the learned potential PET-MAD choosing the steps, 8 runs (54 to 55 atoms): 413 to 863 s each on 16 vCPUs (AMD EPYC).", "rev-vdW-DF2 single point on a slab in VASP, with Bader's charges by critic2, 7 runs (54 to 55 atoms): 702 to 2,136 s each on 16 vCPUs (AMD EPYC, Intel Xeon).", "RPBE, BEEF-vdW and r²SCAN+rVV10 single points on a slab in VASP, 6 runs (54 to 55 atoms): 4,291 to 6,945 s each on 16 vCPUs (AMD EPYC, Intel Xeon).", "rev-vdW-DF2 test for spin in VASP (54 atoms): 940 s on 16 vCPUs (AMD EPYC).", "rev-vdW-DF2 test for spin, force constants of a guest, and single point without it in VASP, 5 runs (55 atoms): 1,838 to 2,609 s each on 16 vCPUs (AMD EPYC, Intel Xeon).", "rev-vdW-DF2 search for a saddle in VASP, with the learned potential PET-MAD choosing the steps, 5 runs (55 atoms): 1,354 to 1,667 s each on 16 vCPUs (AMD EPYC).", "rev-vdW-DF2 relaxations from a saddle's two sides in VASP, with the learned potential PET-MAD choosing the steps, 2 runs (55 atoms): 2,182 to 4,771 s each on 16 vCPUs (AMD EPYC).", "rev-vdW-DF2 band between two minima in VASP, with the learned potential PET-MAD choosing the steps, 2 runs (55 atoms): 3,765 to 13,907 s each on 32 vCPUs (AMD EPYC).", "rev-vdW-DF2 relaxation of a molecule, and its single points in four functionals, in VASP, 2 runs (2 to 4 atoms): 132 to 197 s each on 16 vCPUs (AMD EPYC, Intel Xeon)."]}